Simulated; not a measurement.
{"formula": "Ni4Rh5", "space_group": "I4/mmm", "property": "magnetocrystalline anisotropy and orbital moments", "method": {"name": "r²SCAN with spin–orbit coupling, in the projected form, by second variation, summed by tetrahedra, without the spins' canting", "program": "dft", "known_error": "On 20 ferromagnetic metals in our tests, given their measured structures and orders, it had the measured easy direction for 16 and the anisotropy constant within a factor of two for 10, but another order can reverse its sign. r²SCAN has no unique form for spins that can tilt. On 60 random magnets with small cells, in the DFT code but with smearing, older PAW data and coarser k-meshes, the spin–orbit part in its multicollinear form, which we trust less, differed from the projected form's by a median of 21%, and had the other sign for 6."}, "notes": ["The anisotropy is for 0 K, and includes the dipolar energy. We haven't tested the orbital moments against measurements.", "An element's sites are numbered as they come in the structure.", "The remaining notes are on the crystal's structure and ground state.", "r²SCAN can give a metal moments that are too large, or that the real one lacks, and can choose the wrong order."], "caution": "The crystal's structure or ground state is in some doubt; see the notes after the results.", "values": {"anisotropy_constant_MJ_per_m3": -1.17, "anisotropy_energy_meV_per_magnetic_atom": -0.092, "easy_plane_at_right_angles_to": "c", "direction_is_clear_of_the_k_point_error": true, "field_that_turns_it_out_of_the_plane_T": 3.8, "spin_magnetisation_T": 0.78, "orbital_moments_μB": {"spins along c": {"Ni": 0.055, "Rh1": 0.062, "Rh2": 0.058}, "spins along a": {"Ni": 0.06, "Rh1": 0.058, "Rh2": 0.056}}}, "structure": {"cell": {"a": 7.831, "c": 3.703}, "sites": [["Ni", "8i", 0.3387, 0, 0], ["Rh", "2a", 0, 0, 0], ["Rh", "8h", 0.3306, 0.3306, 0]], "relaxed_in": "r²SCAN", "starting_structure": "a calculated one from the Alexandria database"}, "ground_state": {"method": "r²SCAN", "program": "dft", "energy_above_hull_meV_per_atom": 39, "magnetic_order": "ferromagnetic"}, "notes_on_the_results": {"notes": ["Spin–orbit coupling is added to the collinear state by second variation. In r²SCAN the spin moments within atomic spheres are Ni 0.96, Rh1 0.78, Rh2 0.85 μB. The magnetic atoms are taken to be those of Ni, Rh1 and Rh2.", "The spins lie in the plane at right angles to c. Along c they cost 0.092 meV per magnetic atom more, so K = −1.17 MJ/m³, to within about 0.09 from the k-points and how they are summed.", "In meV per magnetic atom, the energy along a less that along c is made of −0.078 from spin–orbit coupling in second variation with smearing, −0.014 from removing the smearing and +0.000 from the dipolar fields between the atoms (without a sample's shape). Half the change in each element's spin–orbit energy is Ni +0.017, Rh −0.082. That splits what two elements cause together equally between them, and would add up to the first part if second order were exact.", "Orbital moments are means over a site's atoms, projected on orthogonalised (Löwdin) atomic orbitals, in second variation, and positive where parallel to the atom's spin.", "As a magnet it has no easy axis, and so no magnetic hardness.", "The dipolar part is summed over the spin density of the run without spin–orbit coupling. It leaves out each atom's field on itself, taking an atom to be all the points that lie nearest to it.", "In its projected form, r²SCAN sees the spin density only along the direction that is being tested, so a tilt of the spins away from that direction has no exchange field. Symmetry lets the spins cant when they lie along some of these directions. The projected form leaves out the energy of that canting, which can exceed the whole anisotropy, and reverse its sign.", "The finest k-mesh has 9,720 points. The directions' energies are summed on it by tetrahedra, which have no smearing but converge more slowly with the k-mesh. The density, the spin and orbital moments and the elements' shares have a Gaussian smearing of 0.1 eV. The PAW data and the cutoff, of 528 eV, are the defaults of the DFT code.", "The remaining notes are on the crystal's structure and ground state.", "The ground state leaves out spin–orbit coupling, which is strong on Rh, and can change or remove the moments, and with them the order and any gap."]}, "run_times": {"this_property": ["r²SCAN single point (9 atoms, 360 k-points, spin-polarised): 18 s on 4 vCPUs (Intel Xeon).", "NumPy and SciPy, dipolar sum over the spin density: 5 s on 4 vCPUs (Intel Xeon).", "r²SCAN single point with force-theorem magnetic anisotropy, continued from the converged state, 2 runs (9 atoms, 360 k-points, spin-polarised): 2.5 min (2,880-point k-mesh for the non-self-consistent bands) and 5.3 min (9,720-point k-mesh for the non-self-consistent bands) on 4 vCPUs (Intel Xeon).", "Together these used 33 vCPU-minutes."]}}